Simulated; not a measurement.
{"formula": "Mg3BN3", "space_group": "P6_3/mmc", "property": "barrier to an ion's migration", "of": {"ion": "Mg", "charge": 2, "mechanism": "vacancy", "path": "the easiest"}, "method": {"name": "r²SCAN in a supercell, on paths from nudged elastic bands in the learned potential PET-MAD", "program": "The DFT code, with UPET 0.3.1 and ASE 3.30 for the paths", "known_error": "For doubly charged ions in crystals without moments we have compared only four barriers with measurements, which plain r²SCAN missed by 0.1 to 0.3 eV, three of them too low."}, "notes": ["The barrier is the least energy, above the lowest form of one isolated vacancy, at which the hops that were found join into an endless path. The energy to make the vacancy, its binding to other defects, and zero-point motion are left out.", "The supercell has 126 atoms and repeats every 10.6 Å, with the crystal's lattice held. The vacancy is made by removing Mg²⁺, against a uniform background charge, so no polaron goes with it.", "The potential's own figures and the size corrections come from structures that the learned potential PET-MAD relaxed and DFT didn't. The potential was trained on r²SCAN, and has no notion of charge.", "Each energy has its own size correction, for the strain between the defect and its periodic copies, which the potential finds in a cell of 252 atoms. The nearest copies lie hardly farther off in the larger cell, so it shows only part of the strain. By a sum over point charges, the charge's interaction with its copies makes the barrier too high by about 0.9 eV divided by the static permittivity, which wasn't calculated.", "An element's sites are numbered in the order in which the structure lists them.", "The search follows a limited number of forms and hops, and can miss a lower path.", "Fixed settings of the search for hops, unless a run says otherwise: BFGS relaxes the defect's forms to 0.015 eV/Å or for 150 steps, whichever comes first. Each hop is first relaxed halfway along, in up to 5 of the roomiest ways past the atoms in between. Only hops that may bear on a barrier, and a few more, get a band, by one of those ways. Another way gets one only if its middle lies below that band's top, so a lower way can be missed. A band starts with 5 to 9 images between its ends, and has springs of 1 eV/Å² and the improved tangent. FIRE moves it to 0.3 eV/Å or for 25 steps, and then, with its top image climbing and looser limits for the others, to 0.04 eV/Å or for 80 steps. A band that passes a resting place is split there. A top image that hasn't settled is then moved on its own, by BFGS. A hop is given up if its ends relax to other places, if over 0.12 eV/Å is left on its top image, or if an atom jumps over 2.2 Å between images. In a larger cell BFGS relaxes each form and saddle to 0.01 eV/Å or for 110 steps, with a saddle kept from moving along its band. Any band still running 120 minutes into the search is stopped, and so is any relaxation at 180 minutes.", "Fixed settings of DFT's correction of a hop: it takes up to 10 quasi-Newton steps, which start from the potential's force constants and move no atom over 0.2 Å. They end once the next is predicted to change the energy by under 0.02 eV, or 0.06 after the last that is allowed, and that change is added. A saddle whose first forces reach 0.15 eV/Å (rms) is also tested by a step off it, if any step is left.", "The remaining notes are on the crystal's structure and ground state.", "The gap in r²SCAN is typically 20 to 30% too narrow, by our tests."], "caution": "Some of these results are doubtful; see the notes after them.", "structure": {"cell": {"a": 3.535, "c": 16.006}, "sites": [["Mg", "2b", 0, 0, 0.25], ["Mg", "4f", "1/3", "2/3", 0.1227], ["B", "2a", 0, 0, 0], ["N", "2c", "1/3", "2/3", 0.25], ["N", "4e", 0, 0, 0.0837]], "relaxed_in": "r²SCAN", "starting_structure": "a measured one from the Crystallography Open Database"}, "values": {"barrier_eV": 1.05, "path_crosses_the_crystal": "in the ab plane", "hops_calculated_in_DFT": [{"between": "Mg2 and Mg2", "length_Å": 3.53, "direction": "along a", "saddle_above_the_lowest_form_eV": 1.05}], "neighbours_of_the_moving_ion": {"at_the_limiting_saddle": "3 N at 2.01 to 2.28 Å, 2 more N at 2.60 to 2.64 Å and 3 B at 2.97 to 3.32 Å", "nearest_other_atom_there": "Mg at 2.52 Å", "nearest_N_there_had_they_not_moved": "1.74 to 2.42 Å", "nearest_N_when_it_is_on_its_lattice_site": "4 at 2.04 to 2.13 Å"}, "size_correction_in_the_barrier_eV": -0.02, "by_the_learned_potential_alone": {"barrier_eV": 1.03, "energies_along_the_limiting_hop_without_size_correction_eV": [0.0, 0.12, 0.53, 1.0, 1.05, 0.99, 0.47, 0.09, 0.0], "limiting_hop_bows_by_Å": 0.6}}, "ground_state": {"method": "r²SCAN", "program": "dft", "energy_above_hull_meV_per_atom": 16, "magnetic_order": "none"}, "notes_on_the_results": {"notes": ["In PET-MAD the perfect supercell is slightly unstable: relaxed from small random shifts, its atoms end up to 0.16 Å from their sites, and its energy falls by 0.2 meV per atom, or 0.03 eV in all. The hops are those of the distorted supercell, with one of each kind standing for the rest.", "As the potential relaxes it, without DFT, the vacancy is lowest at Mg2. It is 1.16 eV higher at Mg1.", "On the potential's vacancy and saddle, r²SCAN found forces of 0.11 eV/Å (rms). Relaxing them in r²SCAN moved atoms by up to 0.04 Å. That took 1 step for the vacancy and 1 step for the saddle.", "Of 7 candidate hops, the potential has a finished band for each. With no correction for the cell's size, it has the limiting hop's top at 1.05 eV. The lowest hops that this calculation left to the potential are one from Mg2 to Mg1, of 2.88 Å, with its top at 1.77 eV; one from Mg1 to Mg1, of 3.53 Å along a, at 2.79 eV; one from Mg2 to Mg1, of 4.56 Å, at 3.04 eV.", "Joining hops into one network in all three directions takes 3.06 eV, by a calculation that rests partly on structures which only the potential relaxed.", "In the supercell the potential has 1.05 eV for the saddle that limits its own easiest path, and on the same structures, with no atom moved, a second potential, PET-OMat, has 1.07 eV.", "The remaining notes are on the crystal's structure and ground state.", "Only estimates put some other structures of this formula higher, so one may still be lower. They rest partly on a stored DFT result in the DFT code's r²SCAN+rVV10, shifted by a fit to the scale of the DFT code's r²SCAN, and partly on a structure that a learned potential relaxed, and DFT didn't."]}, "run_times": {"this_property": ["The learned potential PET-MAD, relaxations and nudged elastic bands for a vacancy's hops, then single points of the smaller cell in PET-OMat (125 atoms, at least 7 paths, minima and saddles relaxed again with 251 atoms): 16 min on 16 vCPUs (Intel Xeon).", "The learned potential PET-MAD, finite-difference Hessian to precondition DFT's steps, 2 runs (125 atoms): 3.4 to 3.6 min each on 4 vCPUs (AMD EPYC).", "r²SCAN single point, 4 runs (125 atoms, 1 k-point, charged cell): 14 to 22 s each on 16 vCPUs (AMD EPYC), summing to 68 s.", "Together these used 5.1 vCPU-hours."]}}